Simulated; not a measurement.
{"formula": "Sc3Se", "space_group": "Pnma", "property": "a calculation that gave no result", "of": {"calculation": "magnetocrystalline anisotropy", "settings": {"functional": "r2SCAN", "self-consistent": false}}, "method": {"name": "magnetocrystalline anisotropy, for the crystal as relaxed in r²SCAN", "program": "dft"}, "caution": "The crystal's structure or ground state is in some doubt; see the notes after the results.", "structure": {"cell": {"a": 6.578, "b": 8.743, "c": 6.086}, "sites": [["Sc", "4c", 0.0207, 0.25, 0.1684], ["Sc", "8d", 0.1925, 0.0477, 0.6304], ["Se", "4c", 0.3647, 0.25, 0.9196]], "relaxed_in": "r²SCAN", "starting_structure": "a calculated one from the Alexandria database"}, "ground_state": {"method": "r²SCAN", "program": "dft", "energy_above_hull_meV_per_atom": 24, "magnetic_order": "antiferromagnetic"}, "notes_on_the_results": {"notes": ["The anisotropy is not settled, since the spins' response to spin–orbit coupling could not be solved.", "The remaining notes are on the crystal's structure and ground state.", "DFT often gives a metal weak moments that the real one lacks, so this one's may not be real."]}, "run_times": {"this_calculation": ["r²SCAN single point with force-theorem magnetic anisotropy, stopped by an error (16 atoms, 108 k-points, spin-polarised): 1.7 min on 16 vCPUs (AMD EPYC)."]}}